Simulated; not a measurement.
{"formula": "CrPO4", "space_group": "Imma", "property": "Bader charges", "method": {"name": "r²SCAN+U (U = 1 eV on Cr), with Bader's analysis of the density", "program": "our DFT code", "known_error": "In our tests on over 100 crystals, our DFT code's and VASP's mean charges of an element differed by 0.01 e in the median, and by about 0.3 e at most, in perchlorates, where our DFT code's match a calculation with all the electrons."}, "notes": ["Sites are numbered by element in the order of the structure's list, and are given only where an element's atoms differ by 0.05 e or more.", "A Bader charge is not an oxidation state: in a salt it's usually smaller, and in an alloy it also counts how the atoms share the space.", "Our own script averages the atoms' charges, and gives any maximum of the density on a bond between two like atoms of a non-metal or metalloid to those atoms.", "The remaining notes are on the crystal's structure and ground state.", "In our tests on oxides, the gap in r²SCAN with a U missed measured ones by 0.5 eV on average, and was about as often too wide as too narrow.", "r²SCAN+U can choose the wrong magnetic order, or give one to a crystal that really has none."], "values": {"mean_charges_e": {"Cr": 1.97, "P": 3.88, "O": -1.46}, "charges_of_unlike_sites_e": {"O1": -1.49, "O2": -1.45, "O3": -1.43, "O4": -1.48}, "mean_basin_volumes_Å3": {"Cr": 7.7, "P": 2.8, "O": 14.2}}, "structure": {"cell": {"a": 10.451, "b": 12.935, "c": 6.316}, "sites": [["Cr", "4a", 0, 0, 0], ["Cr", "8g", 0.25, 0.1343, 0.25], ["P", "4e", 0, 0.25, 0.0823], ["P", "8g", 0.25, 0.5732, 0.25], ["O", "8h", 0, 0.1506, 0.9563], ["O", "8i", 0.1223, 0.25, 0.2271], ["O", "16j", 0.1389, 0.0096, 0.2151], ["O", "16j", 0.224, 0.1362, 0.5557]], "relaxed_in": "r²SCAN+U (U = 1 eV on Cr)", "starting_structure": "a measured one from the Crystallography Open Database"}, "ground_state": {"method": "r²SCAN+U", "program": "our DFT code", "energy_above_hull_meV_per_atom": 0, "magnetic_order": "antiferromagnetic"}, "notes_on_the_results": {"notes": ["The basins leave out 5% of the cell, where the density is under 0.001 electrons per bohr³."]}, "run_times": {"this_property": ["Our DFT code, r²SCAN+U single point with Bader charges (72 atoms, 48 k-points, spin-polarised): 2.0 min on 16 vCPUs (AMD EPYC)."]}}